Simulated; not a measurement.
{"formula": "Ti5In", "space_group": "P-62m", "property": "a calculation that gave no result", "of": {"calculation": "magnetocrystalline anisotropy", "settings": {"functional": "r2SCAN", "self-consistent": false}}, "method": {"name": "magnetocrystalline anisotropy, for the crystal as relaxed in r²SCAN", "program": "dft"}, "caution": "The crystal's structure or ground state is in some doubt; see the notes after the results.", "structure": {"cell": {"a": 5.105, "c": 4.766}, "sites": [["Ti", "2c", "1/3", "2/3", 0], ["Ti", "3g", 0.3293, 0, 0.5], ["In", "1a", 0, 0, 0]], "relaxed_in": "r²SCAN", "starting_structure": "a calculated one from the Open Quantum Materials Database"}, "ground_state": {"method": "r²SCAN", "program": "dft", "energy_above_hull_meV_per_atom": 53, "magnetic_order": "ferrimagnetic", "kind_of_order_is_decided_in_this_method": false}, "notes_on_the_results": {"notes": ["The anisotropy is not settled, since the spins' response to spin–orbit coupling comes out unstable. An unstable response may be the method's fault, or the calculated collinear order may be no minimum.", "The remaining notes are on the crystal's structure and ground state.", "Another structure of this formula, one from Alexandria in space group Cmmm, lies 46 meV per atom below the crystal.", "The magnetic order is undecided, since the lowest states are too close to rank with confidence. DFT often gives a metal weak moments that the real one lacks, so this one's may not be real."]}, "run_times": {"this_calculation": ["r²SCAN single point with force-theorem magnetic anisotropy, stopped by an error, 3 runs (6 atoms, 480 k-points, spin-polarised): 55 s to 2.0 min each on 16 vCPUs (Intel Xeon), summing to 4.4 min."]}}